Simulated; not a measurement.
{"formula": "Na2BaTa2O7", "space_group": "I4/mmm", "property": "effective masses", "method": {"name": "r²SCAN without spin–orbit coupling or phonons, as the bare bands' conductivity masses, averaged over each edge's carriers at 300 K", "program": "The DFT code and BoltzTraP2 26.3.1", "known_error": "We have no test on bands as narrow as its holes', whose masses depend strongly on the functional, and whose real carriers often hop as small polarons, while in our tests the electrons' masses of 12 semiconductors were 8% off HSE06's."}, "notes": ["A carrier's mass is the harmonic mean over directions.", "The distance to the next band is the least at one k-point, among the states within 0.1 eV of the edge.", "Values are capped at 50 mₑ. A heavier mass is only rough, and the interpolation's noise can make it far too light.", "Coordinates of k are in the reciprocal axes of the conventional cell.", "The remaining notes are on the crystal's structure and ground state.", "The gap in r²SCAN is typically 20 to 30% too narrow, by our tests."], "structure": {"cell": {"a": 3.986, "c": 20.611}, "sites": [["Na", "4e", 0, 0, 0.1957], ["Ba", "2a", 0, 0, 0], ["Ta", "4e", 0, 0, 0.3935], ["O", "2b", 0, 0, 0.5], ["O", "4e", 0, 0, 0.3047], ["O", "8g", 0, 0.5, 0.0984]], "relaxed_in": "r²SCAN", "starting_structure": "a calculated one, made by putting other elements into a structure from the Materials Project or the Crystallography Open Database and relaxing it with the learned potential PET-OMat"}, "values": {"electron_mass_mₑ": 0.48, "electron_masses_by_direction_mₑ": {"in the ab plane": 0.32, "along c": "over 50"}, "electron_density_of_states_mass_mₑ": 1.2, "effective_density_of_conduction_states_at_300_K_per_cm3": 3.4e+19, "conduction_bottom_at": "Γ", "distance_to_the_next_conduction_band_eV": 0.07, "hole_mass_mₑ": 3.1, "hole_masses_by_direction_mₑ": {"in the ab plane": 2.2, "along c": 18}, "hole_density_of_states_mass_mₑ": 4.5, "effective_density_of_valence_states_at_300_K_per_cm3": 2.4e+20, "valence_top_at": "zone-boundary point k = (0.5, 0.5, 0)", "distance_to_the_next_valence_band_eV": 0.0}, "ground_state": {"method": "r²SCAN", "program": "dft", "energy_above_hull_meV_per_atom": 27, "magnetic_order": "none"}, "notes_on_the_results": {"notes": ["Electrons, whose edge lies at Γ: 0.32 mₑ in the ab plane and 12000 along c, with a harmonic mean of 0.48. Their density-of-states mass, with all bands and valleys, is 1.23 mₑ. At the edge's own wavevector, the next band lies 0.07 eV higher. Among the states within 0.1 eV of the edge, that vertical distance is no smaller."]}, "run_times": {"this_property": ["r²SCAN single point with band energies (12 atoms, 64 k-points, bands at 45 k-points): 10 s on 4 vCPUs (AMD EPYC).", "r²SCAN single point with band energies, 5 runs (12 atoms, 64 k-points): from 7 s (bands at 150 k-points) to 17 s (bands at 188 k-points) on 16 vCPUs, summing to 61 s.", "BoltzTraP2, band interpolation and Boltzmann transport (12 atoms, 5 bands, 495 irreducible k-points): 16 s on 4 vCPUs (AMD EPYC).", "Together these used 18 vCPU-minutes."]}}